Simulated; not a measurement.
{"formula": "C13H10N4O", "space_group": "P-1", "property": "relaxed structure and formation energy", "method": {"name": "r²SCAN+rVV10", "program": "dft", "known_error": "On molecular and organic crystals with hydrogen in our tests, none with a Hubbard U, it put 14 formation energies 0.1 eV per atom below their measured enthalpies, and made volumes 5% too small, on average. Its competing phases and elements may have used any of our builds. Put on one zero, their energies agreed within 0.13 meV per atom in nine of ten, but about one magnetic run in fifty ended in another state."}, "notes": ["The hull is built from a list of measured and predicted phases of these elements, in the same method. Most of those were relaxed by a learned potential and then loosely by DFT, which in a few left the potential's cell as it was.", "The formation energy leaves out zero-point energy, which matters with so much hydrogen.", "The cohesive energy is relative to free atoms, and not to free molecules.", "An organic compound can lie far above the hull and still keep, since its bonds change only over high barriers.", "The groups are judged by their atoms' distances, and leave out bonds to metals.", "A label such as C1 counts that element's sites, in the structure's order.", "The formation energy is relative to graphite, H₂ molecules, O₂ molecules and N₂ molecules.", "Our list of phases has no other structure of this formula, so none was compared.", "In a crystal of molecules, the gap in r²SCAN+rVV10 was typically 35 to 45% narrower than by G₀W₀ in our tests."], "values": {"formation_energy_eV_per_atom": -0.021, "energy_above_hull_meV_per_atom": 247, "cohesive_energy_eV_per_atom": 5.22, "band_gap_eV": 3.18, "gap_is_direct": true, "least_direct_gap_eV": 3.18, "density_g_per_cm3": 1.53, "volume_Å3_per_atom": 9.21, "magnetic_order": "none", "covalent_groups_of_non_metals_per_formula_unit": {"C13H10N4O": 1}, "dimensions_of_bonding": 0, "is_polar": false, "nearest_neighbours_Å": {"C–H": 1.08, "C–N": 1.16, "C–O": 1.22, "C–C": 1.38}, "neighbours": {"C1": "1 O at 1.22 Å and 2 C at 1.46 and 1.51 Å", "C2": "3 C (1 at 1.39, 1 at 1.41 and 1 at 1.46 Å)", "C3 and C5": "1 N at 1.37 to 1.41 Å and 2 C at 1.38 to 1.48 Å", "C4, C10 and C11": "2 H at 1.09 to 1.10 Å (105 to 107° apart) and 2 C at 1.48 to 1.53 Å (C–C–C 109 to 113°)", "C6": "3 N (1 at 1.32, 1 at 1.33 and 1 at 1.42 Å)", "C7 and C12": "1 H at 1.08 Å and 2 C at 1.38 to 1.41 Å (C–C–C 107 to 117°)", "C8 and C13": "1 H at 1.08 to 1.09 Å, 1 N at 1.34 Å and 1 C at 1.38 to 1.39 Å (N–C–C 122°)", "C9": "1 N at 1.16 Å and 1 C at 1.40 Å (N–C–C 172°)", "H1, H2, H3, H4, H5, H6, H7, H8, H9 and H10": "1 C at 1.08 to 1.10 Å", "O": "1 C at 1.22 Å", "N1": "3 C (1 at 1.37, 1 at 1.41 and 1 at 1.42 Å)", "N2 and N3": "2 C at 1.32 to 1.34 Å (115° apart)", "N4": "1 C at 1.16 Å"}, "lowest_mixture_of_other_formulas": [{"formula": "C", "share_of_atoms": 0.429}, {"formula": "NH3", "space_group": "P2_13", "share_of_atoms": 0.286, "formation_energy_eV_per_atom": -0.365, "structure_is_from": "the Materials Project"}, {"formula": "NH4CH2O2N", "space_group": "Ibam", "share_of_atoms": 0.196, "formation_energy_eV_per_atom": -0.731, "structure_is_from": "the Materials Project"}, {"formula": "C3H6N6", "space_group": "P2_1/c", "share_of_atoms": 0.089, "formation_energy_eV_per_atom": -0.23}], "energy_above_that_mixture_meV_per_atom": 247}, "structure": {"cell": {"a": 6.817, "b": 8.014, "c": 9.645, "alpha": 86.42, "beta": 78.78, "gamma": 90.27}, "sites": [["C", "2i", 0.0513, 0.3404, 0.2118], ["C", "2i", 0.0555, 0.2742, 0.3553], ["C", "2i", 0.0983, 0.7011, 0.5303], ["C", "2i", 0.1303, 0.5569, 0.8026], ["C", "2i", 0.1464, 0.1583, 0.5501], ["C", "2i", 0.1595, 0.7836, 0.2717], ["C", "2i", 0.2083, 0.1852, 0.4059], ["C", "2i", 0.2217, 0.9198, 0.0562], ["C", "2i", 0.263, 0.092, 0.6445], ["C", "2i", 0.2895, 0.6194, 0.5423], ["C", "2i", 0.317, 0.6172, 0.6962], ["C", "2i", 0.3791, 0.8137, 0.0138], ["C", "2i", 0.4127, 0.6895, 0.1124], ["H", "2i", 0.094, 0.4265, 0.7871], ["H", "2i", 0.1519, 0.558, 0.9117], ["H", "2i", 0.1851, 0.02, 0.985], ["H", "2i", 0.288, 0.4923, 0.5061], ["H", "2i", 0.3483, 0.1452, 0.3455], ["H", "2i", 0.352, 0.7446, 0.7188], ["H", "2i", 0.4144, 0.6844, 0.4709], ["H", "2i", 0.4451, 0.5403, 0.7083], ["H", "2i", 0.473, 0.8277, 0.9098], ["H", "2i", 0.4672, 0.3983, 0.9138], ["O", "2i", 0.1869, 0.3184, 0.1114], ["N", "2i", 0.0432, 0.7711, 0.4106], ["N", "2i", 0.1106, 0.9063, 0.1868], ["N", "2i", 0.301, 0.6713, 0.2427], ["N", "2i", 0.3792, 0.0421, 0.7096]], "relaxed_in": "r²SCAN+rVV10", "before_relaxation": {"source": "a measured one from the Crystallography Open Database", "space_group": "P-1", "cell": {"a": 6.937, "b": 8.226, "c": 9.752, "alpha": 85.81, "beta": 78.17, "gamma": 89.2}, "sites": [["C", "2i", 0.0548, 0.3418, 0.2141], ["C", "2i", 0.0579, 0.2752, 0.3567], ["C", "2i", 0.0951, 0.7024, 0.5307], ["C", "2i", 0.125, 0.5564, 0.7998], ["C", "2i", 0.1466, 0.1592, 0.549], ["C", "2i", 0.1585, 0.7862, 0.273], ["C", "2i", 0.2097, 0.1875, 0.4068], ["C", "2i", 0.221, 0.9202, 0.0596], ["C", "2i", 0.2612, 0.091, 0.6441], ["C", "2i", 0.2853, 0.6209, 0.5419], ["C", "2i", 0.3095, 0.6166, 0.6949], ["C", "2i", 0.3754, 0.8154, 0.0166], ["C", "2i", 0.4085, 0.6933, 0.1139], ["H", "2i", 0.0995, 0.4416, 0.7846], ["H", "2i", 0.1482, 0.5597, 0.8964], ["H", "2i", 0.1922, 0.0039, 0.9944], ["H", "2i", 0.2859, 0.5086, 0.5117], ["H", "2i", 0.3317, 0.1547, 0.3523], ["H", "2i", 0.3421, 0.7275, 0.7163], ["H", "2i", 0.3961, 0.6817, 0.4801], ["H", "2i", 0.4212, 0.5442, 0.7064], ["H", "2i", 0.4547, 0.8267, 0.9246], ["H", "2i", 0.4864, 0.3807, 0.9125], ["O", "2i", 0.1893, 0.3215, 0.1145], ["N", "2i", 0.0419, 0.7727, 0.4115], ["N", "2i", 0.1105, 0.908, 0.1899], ["N", "2i", 0.2986, 0.675, 0.2442], ["N", "2i", 0.3722, 0.0404, 0.7089]]}}, "measured": ["Measured at 120 K: a = 6.937 Å, b = 8.226 Å, c = 9.752 Å, α = 85.81°, β = 78.17° and γ = 89.20° (Pawar and Chang, Organic letters, 2015; COD 1518656). The relaxed volume is 5.0% smaller. In the measured cell, the relaxed fractional coordinates put every atom but H within 0.06 Å of its measured place, and every H within 0.20 Å. A measured place of H is often rough, above all where it was found with X-rays, which hardly see H and put it too near the atom that it is bonded to."], "notes_on_the_results": {"notes": ["DFT reaches this structure both by itself and after a learned potential has taken the relaxation's first steps. No distortion of lower symmetry was looked for, except any that an order of spins or orbitals brings, so the crystal may be unstable against one.", "Its volume ends 5% smaller than in the measured structure from which it began. The calculation leaves out thermal and zero-point expansion.", "The strongest bonds, judged by their lengths, form separate C₁₃H₁₀ON₄ groups, and the shortest contact between those is H–H at 2.18 Å. Between atoms other than H it is C–O at 3.14 Å.", "No moments survive from a start with parallel spins.", "The band gap is direct, at the zone-boundary point k = (0.5, −0.5, 0). Here k is in the reciprocal axes of the conventional cell."]}, "run_times": {"relaxation_and_ground_state": ["The learned potential PET-MAD, first guess at the structure, which DFT may not use (56 atoms): 25 s on 4 vCPUs (Intel Xeon).", "r²SCAN+rVV10 single point, 2 runs (56 atoms, spin-polarised): 13 s (18 k-points) and 17 s (24 k-points) on 16 vCPUs (Intel Xeon).", "r²SCAN+rVV10 relaxation, 4 runs (56 atoms): from 12 s (24 k-points, 2 steps) to 38 s (72 k-points, 2 steps) on 16 vCPUs (Intel Xeon), summing to 1.8 min.", "r²SCAN+rVV10 single point with band energies, 2 runs (56 atoms, 24 k-points): 24 s (bands at 38 k-points) and 40 s (bands at 108 k-points) on 16 vCPUs (Intel Xeon).", "Together these used 55 vCPU-minutes."]}}